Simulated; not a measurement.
{"formula": "Gd2Mo2O7", "space_group": "I4_1/a", "property": "a calculation that gave no result", "of": {"calculation": "a core-hole calculation", "settings": {"element": "Mo", "functional": "hse06"}}, "method": {"name": "a core-hole calculation in HSE06, for the crystal as relaxed in r²SCAN+U (U = 2.7 eV on Mo)", "program": "dft"}, "notes": ["The remaining notes are on the crystal's structure and ground state.", "The gap in r²SCAN+U may be too narrow, but a U on Mo or W can also open a gap in a crystal that is really a metal.", "r²SCAN+U can choose the wrong magnetic order, or give one to a crystal that really has none.", "With a U, an order of the d orbitals can distort a crystal far more than it really does."], "structure": {"origin_choice": 2, "cell": {"a": 7.346, "c": 10.361}, "sites": [["Gd", "8c", 0, 0, 0], ["Mo", "8d", 0, 0, 0.5], ["O", "4a", 0, 0.25, 0.125], ["O", "8e", 0, 0.25, 0.4153], ["O", "16f", 0.2086, 0.0366, 0.6328]], "relaxed_in": "r²SCAN+U (U = 2.7 eV on Mo)", "starting_structure": "a calculated one from the Materials Project"}, "ground_state": {"method": "r²SCAN+U", "program": "dft", "energy_above_hull_meV_per_atom": 0, "magnetic_order": "ferromagnetic"}, "notes_on_the_results": {"notes": ["The DFT code gave no binding energy, since with the hole the supercell's moments or occupations changed by more than it allows for a hole.", "The remaining notes are on the crystal's structure and ground state.", "The crystal's relaxation began in space group Fd-3m with 22 atoms in the primitive cell, and didn't keep that symmetry."]}, "run_times": {"this_calculation": ["HSE06 single point, with its SCF unconverged (22 atoms, 36 k-points, spin-polarised): 80 s on 16 vCPUs (AMD EPYC).", "HSE06 single point (22 atoms, 36 k-points, spin-polarised): 24 min on 16 vCPUs (AMD EPYC).", "PBEsol+U DFPT permittivity and Born charges with their ground state (22 atoms, 5×5×5 k-mesh, 6×6×6 k-mesh for the field's response in a reduced basis, spin-polarised): 6.1 min on 32 vCPUs (Intel Xeon).", "pydefect, image-charge correction: 2 s on 4 vCPUs (AMD EPYC).", "HSE06 ΔSCF core-level binding energy from a ground state and a core-hole run, with its final state rejected (88 atoms, 9 k-points, spin-polarised): 85 min on 32 vCPUs (AMD EPYC).", "Together these used 55 vCPU-hours."]}}